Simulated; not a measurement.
{"formula": "Pr(HCO2)3", "space_group": "R3m", "property": "relaxed structure and formation energy", "method": {"name": "r²SCAN", "program": "our DFT code", "known_error": "On compounds of trivalent lanthanides with 4f in the core in our tests, it missed measured volumes by 1.5% and five formation enthalpies by 0.1 eV per atom on average. Its competing phases and elements may have used any of our builds. Put on one zero, their energies agreed within 0.13 meV per atom in nine of ten, but about one magnetic run in fifty ended in another state."}, "notes": ["A learned potential took the relaxation's first steps, and DFT finished it. No distortion of lower symmetry was looked for, except any that an order of spins or orbitals brings, so the crystal may be unstable against one.", "The hull is built from a list of measured and predicted phases of these elements, in the same method. Most of those were relaxed by a learned potential and then loosely by DFT, which in a few left the potential's cell as it was.", "The formation energy leaves out zero-point energy, which matters with so much hydrogen.", "An organic compound can lie far above the hull and still keep, since its bonds change only over high barriers.", "A label such as O1 counts that element's sites, in the structure's order.", "The formation energy is relative to double hcp Pr, H₂ molecules, graphite and O₂ molecules.", "Our list of phases has no other structure of this formula, so none was compared.", "Pr is calculated as trivalent, with its 4f electrons held in the core, so their moment and levels are left out. Its PAW file is pslibrary's, regenerated with an added f projector that was set by agreement with VASP.", "Holding 4f in the core leaves false steps in formation energy from one lanthanide to the next. In our tests against measurement, and relative to La₂O₃, the sesquioxides in plain r²SCAN are bound too weakly by 0.4 eV for each Pr, 0.25 for Nd and 0.1 for Sm, and too strongly by up to 0.1 for Tb to Er and 0.2 for Tm. Gd's and Lu's, with 4f in the valence, are 0.15 and 0.2 too weak on that scale. The steps are smaller in alloys. The energy above the hull mostly cancels these steps. A frozen 4f shell overstates the lanthanides' contraction. In our r²SCAN tests against measured cells, insulators' volumes were typically 2% too large with Pr or Nd and 1 to 2% too small with Dy to Tm, against 0.5% too large with Y, La or Lu. Pr's filled 4f level can really lie above the anions' bands, and narrow the gap greatly. Pr₂O₃'s measured optical gap is 3.9 eV (quoted by Boust et al., arXiv:2110.00400), while in our test HSE06 gave 5.3 with Pr's 4f shell frozen.", "The gap in r²SCAN is usually too narrow, unless a real 4f level lies inside it."], "structure": {"cell": {"a": 10.645, "c": 4.115}, "sites": [["Pr", "3a", 0, 0, 0], ["H", "9b", 0.1613, 0.8387, 0.4599], ["C", "9b", 0.1803, 0.8197, 0.207], ["O", "9b", 0.1345, 0.8655, 0.9827], ["O", "9b", 0.2483, 0.7517, 0.1633]], "relaxed_in": "r²SCAN", "before_relaxation": {"source": "a measured one from the Crystallography Open Database", "space_group": "R3m", "cell": {"a": 10.634, "c": 4.081}, "sites": [["Pr", "3a", 0, 0, 0], ["H", "9b", 0.1633, 0.8367, 0.4207], ["C", "9b", 0.1804, 0.8196, 0.2059], ["O", "9b", 0.1344, 0.8656, 0.9815], ["O", "9b", 0.2484, 0.7516, 0.1644]]}}, "values": {"formation_energy_eV_per_atom": -1.54, "energy_above_hull_meV_per_atom": 120, "band_gap_eV": 4.77, "gap_is_direct": true, "least_direct_gap_eV": 4.77, "density_g_per_cm3": 3.4, "volume_Å3_per_atom": 10.36, "magnetic_order_without_4f_moments": "none", "dimensions_of_bonding": 3, "is_polar": true, "nearest_neighbours_Å": {"H–C": 1.1, "C–O": 1.25, "Pr–O": 2.48}, "neighbours": {"Pr": "9 O (3 at 2.48, 3 at 2.58 and 3 at 2.60 Å)", "H": "1 C at 1.10 Å", "C": "1 H at 1.10 Å and 2 O at 1.25 and 1.27 Å (O–C–O 124°)", "O1": "1 C at 1.25 Å and 1 Pr at 2.48 Å", "O2": "1 C at 1.27 Å and 2 Pr at 2.58 and 2.60 Å"}, "lowest_mixture_of_other_formulas": [{"formula": "Pr2(CO3)3", "space_group": "I2_13", "share_of_atoms": 0.538, "formation_energy_eV_per_atom": -2.413, "structure_is_by_analogy": true}, {"formula": "H2O", "space_group": "Cmc2_1", "share_of_atoms": 0.346, "formation_energy_eV_per_atom": -1.045, "structure_is_from": "the Materials Project"}, {"formula": "C", "share_of_atoms": 0.115}], "energy_above_that_mixture_meV_per_atom": 120}, "measured": ["Measured at an unlisted temperature: a = 10.634 Å and c = 4.081 Å (Lin et al., Dalton Transactions, 2008; COD 7004548). The relaxed volume is 1.0% larger. In the measured cell, the relaxed fractional coordinates put every atom but H within 0.01 Å of its measured place, and every H within 0.17 Å. A measured place of H is often rough, above all where it was found with X-rays, which hardly see H and put it too near the atom that it is bonded to.", "Measured: volume 10.25 Å³/atom (296 K, diffraction)."], "notes_on_the_results": {"notes": ["Through its 9 O, Pr shares faces with 2 Pr. That count leaves out C.", "The relaxed crystal is itself among the listed phases, and the Materials Project or the COD lists a sample in its space group.", "No moments survive from a start with parallel spins.", "The band gap is direct, at the zone-boundary point k = (0, 1, 0.5). The valence bands are as high at a point near k = (0.28, 0.44, 0.5), to within 0.01 eV. Here k is in the reciprocal axes of the conventional cell."]}, "run_times": {"relaxation_and_ground_state": ["Our DFT code, r²SCAN single point, 2 runs (13 atoms): 12 s (112 k-points, spin-polarised) and 12 s (320 k-points) on 4 vCPUs (AMD EPYC).", "Our DFT code, r²SCAN relaxation (13 atoms, 112 k-points, 6 steps): 14 s on 4 vCPUs (AMD EPYC).", "Our DFT code, r²SCAN single point with band energies, 2 runs (13 atoms, 112 k-points): 9 s (bands at 14 k-points) and 11 s (bands at 61 k-points) on 4 vCPUs (AMD EPYC).", "Together these used 3.9 vCPU-minutes."]}}